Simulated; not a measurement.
{"formula": "In5GaF8", "space_group": "I-4", "property": "orbital make-up of the electronic states", "method": {"name": "r²SCAN, with Löwdin's projections of the states", "program": "our DFT code", "known_error": "In our tests on 61 crystals, our DFT code and VASP agreed within 0.05 eV on a centre and 1 point on a share nine times in ten, but another choice of orbitals often changes a share by 10 to 60% of itself, and typically moves a centre by 0.1 eV, or by 0.3 for an early metal's d and 0.7 for a metal's p."}, "notes": ["Our DFT code projects the states on free atoms' orbitals, made orthogonal by Löwdin's method, and our own script averages over energy, so counts and shares are approximate.", "A shell's centre is the mean energy of the middle 80% of its filled states, over all its element's atoms, and its marks are the means around their 10% and 90% points. Its count includes its share of the bonds, so a formally empty shell has one too.", "What a shell has below the lowest energy that is counted, as in the 2s bands of N, O and F, is left out, so its count can be short.", "Energies are from the valence-band top, and states are counted down to −12 eV, or −17 for In 5s and Ga 4s. A shell may have gaps between its marks, so its centre is a mean and needn't be a level. Weight in a distant band can pull a mark far out, and the centre too.", "The shares of the highest filled and the lowest empty state are means over any states that are degenerate with them. Those within 0.3 eV can differ, since a flatter band nearby can outweigh that state.", "The rest of the states lies in shells that aren't named, such as most elements' outer s, or in no orbital, as between the atoms.", "These states are calculated without spin–orbit coupling, which would split In 5p.", "The remaining notes are on the crystal's structure and ground state.", "The gap of a halide in r²SCAN is typically 25 to 35% too narrow, by our tests."], "values": {"filled_shells": {"In 5s": {"electrons_per_atom": 1.6, "centre_eV": -1.83, "lower_mark_eV": -6.0, "upper_mark_eV": -0.1}, "In 5p": {"electrons_per_atom": 0.7, "centre_eV": -3.04, "lower_mark_eV": -5.7, "upper_mark_eV": -0.1}, "Ga 4s": {"electrons_per_atom": 0.4, "centre_eV": -7.9, "lower_mark_eV": -8.0, "upper_mark_eV": -7.2}, "Ga 4p": {"electrons_per_atom": 0.6, "centre_eV": -5.76, "lower_mark_eV": -6.2, "upper_mark_eV": -3.4}, "F 2p": {"electrons_per_atom": 5.6, "centre_eV": -4.76, "lower_mark_eV": -6.2, "upper_mark_eV": -3.7}}, "shares_within_0.3_eV_of_the_valence_band_top_percent": {"In 5s": 64, "F 2p": 17, "In 5p": 17, "the rest": 1}, "shares_within_0.3_eV_of_the_conduction_band_bottom_percent": {"In 5p": 57, "In 5s": 13, "Ga 4s": 12, "F 2p": 9, "the rest": 9}, "shares_of_the_highest_filled_state_percent": {"In 5s": 67, "F 2p": 17, "In 5p": 16, "the rest": 1}, "shares_of_the_lowest_empty_state_percent": {"In 5p": 66, "Ga 4s": 9, "In 5s": 8, "F 2p": 5, "the rest": 11}}, "structure": {"cell": {"a": 7.323, "c": 10.393}, "sites": [["In", "2a", 0, 0, 0], ["In", "8g", 0.0167, 0.2429, 0.6229], ["Ga", "2c", 0, 0.5, 0.25], ["F", "8g", 0.0144, 0.3103, 0.8444], ["F", "8g", 0.0713, 0.313, 0.1532]], "relaxed_in": "r²SCAN", "starting_structure": "a calculated one from the Alexandria database"}, "ground_state": {"method": "r²SCAN", "program": "our DFT code", "energy_above_hull_meV_per_atom": 87, "magnetic_order": "none"}, "run_times": {"this_property": ["Our DFT code, r²SCAN single point with density of states (14 atoms, 5×5×5 k-mesh, 11×11×11 k-mesh for the density of states): 66 s on 16 vCPUs (AMD EPYC)."]}}